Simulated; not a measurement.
{"formula": "CaSO4", "space_group": "P6_422", "property": "Pockels effect", "method": {"name": "r²SCAN perturbation theory for χ⁽²⁾, the Raman tensors, the Born charges and the vibrations at Γ, in a clamped cell at 0 K and at low optical frequency", "program": "The DFT code, with our own scripts for combining those by Veithen, Gonze and Ghosez's formula", "known_error": "In our tests on ten bulk crystals with gaps over 1.5 eV in r²SCAN, a main entry was typically 16% from the measured one and 0.6 to 1.3 times it, but three or four times off against films of AlN and GaN, and other entries were rougher."}, "notes": ["r is in Voigt's notation, with x along a and z along c. Symmetry gives the entries that aren't listed, and all change sign in the inverted crystal.", "Each largest value is over all polarisations of the light and directions of the field. The field's sense, which isn't given, is the one that makes r positive, and its parts' signs follow that.", "A field E changes the refractive index n by −n³rE/2.", "The remaining notes are on the crystal's structure and ground state.", "A real form can lie above another if it is made at high pressure or temperature. DFT can also misrank two forms, as r²SCAN puts rutile above anatase, and hcp Co above bcc.", "The gap in r²SCAN is typically 20 to 30% too narrow, by our tests."], "structure": {"cell": {"a": 6.987, "c": 6.28}, "sites": [["Ca", "3c", 0.5, 0, 0], ["S", "3d", 0.5, 0, 0.5], ["O", "12k", 0.1363, 0.4472, 0.6917]], "relaxed_in": "r²SCAN", "starting_structure": "a measured one from the Crystallography Open Database"}, "values": {"largest_r_pm_per_V": 0.14, "largest_n3r_pm_per_V": 0.5, "largest_n3r_over_the_permittivity_along_the_field_pm_per_V": 0.1, "of_the_largest_r": {"light_polarised": "at θ = 45° from z, at any φ", "field": "at θ = 90° from z and at the light's φ plus 90°", "electrons_part_pm_per_V": 0.0, "ions_part_pm_per_V": 0.14, "clamped_permittivity_along_the_field": 5.09, "vibrations_that_give_most": [{"frequency_cm-1": 123, "part_pm_per_V": 0.26, "kinetic_energy": "49% on O, 29% on Ca and 22% on S"}, {"frequency_cm-1": 226, "part_pm_per_V": -0.19, "kinetic_energy": "59% on Ca and 35% on O"}, {"frequency_cm-1": 256, "part_pm_per_V": 0.13, "kinetic_energy": "58% on Ca and 34% on O"}]}, "r_pm_per_V": {"r41": -0.14}, "electrons_parts_pm_per_V": {"r41": 0.0}, "ions_parts_pm_per_V": {"r41": -0.14}, "refractive_indices_for_light_polarised": {"across c": 1.507, "along c": 1.574}}, "measured": ["Measured: refractive index 1.501 (γ (soluble anhydrite), at 589 nm, in the basal plane).", "Measured: refractive index 1.546 (γ (soluble anhydrite), at 589 nm, along c).", "Measured: refractive index 1.505 (at 589 nm, in the basal plane, uniaxial form).", "Measured: refractive index 1.548 (γ, at 589 nm, along c).", "Measured: refractive index 1.505 (γ (soluble anhydrite), hexagonal, at 589 nm, in the basal plane, may retain under 0.05 H2O).", "Measured: refractive index 1.548 (at 589 nm, along c, uniaxial form)."], "ground_state": {"method": "r²SCAN", "program": "dft", "energy_above_hull_meV_per_atom": 13, "magnetic_order": "none"}, "notes_on_the_results": {"notes": ["The electrons' response keeps r²SCAN's own gap, which is about 6.5 eV on its k-mesh, though a mesh can miss the band edges. The cell is clamped, as above its acoustic resonances, so the part that a piezoelectric strain adds is left out.", "An assumed error of 0.06 eV/Å² in the force constants could change the largest r by about 0.02 pm/V.", "The product n³r is largest for about the same light and field as r.", "The ratio of n³r to the clamped permittivity along the field is largest for about the same light and field as r.", "The remaining notes are on the crystal's structure and ground state.", "The crystal's relaxation began in space group C222 with 18 atoms in the primitive cell, and ended within 0.03 Å of the higher symmetry of space group P6_422.", "The crystal lies 13 meV per atom above another structure of this formula, a measured one (COD 9017811) in space group Cmcm."]}, "run_times": {"this_property": ["r²SCAN DFPT Raman tensors and χ⁽²⁾ with their ground state (18 atoms, 3×3×3 k-mesh, further k-points of its own for the field's response): 32 s on 16 vCPUs (AMD EPYC).", "r²SCAN DFPT Γ-point phonons, permittivity and Born charges with their ground state (18 atoms, 4×4×4 k-mesh, further k-points of its own for the field's response): 41 s on 16 vCPUs (AMD EPYC).", "Together these used 19 vCPU-minutes."]}}